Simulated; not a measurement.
{"formula": "GeSb2Te4", "space_group": "R3m", "property": "point defect", "of": {"defect": "interstitial Ge"}, "method": {"name": "r²SCAN+rVV10 supercell at one k-point, searched from several starting structures in PBEsol, corrected for its size, and set against HSE06's band edges", "program": "VASP 6.6.1, with our DFT code for the band edges and the permittivity, and pydefect 0.10.1 for the correction", "known_error": "This sort of defect wasn't checked systematically, but donors' levels deeper than 0.1 eV were 0.4 eV from measured ones on average, and anion vacancies' 0.6 eV; formation energies were 0.5 eV off for Schottky and Frenkel pairs, nearly all in halides, and a like calculation of neutral oxygen vacancies was 0.8 eV off."}, "notes": ["The remaining notes are on the crystal's structure and ground state.", "Without spin–orbit coupling, a narrow gap in r²SCAN+rVV10 of a compound of Sb, Te, Hg or Tl can be too wide as well as too narrow.", "With spin–orbit coupling a gap in r²SCAN+rVV10 is usually too narrow, so it needn't be nearer the real one than the gap without."], "caution": "Some of these results are doubtful; see the notes after them.", "structure": {"cell": {"a": 4.243, "c": 41.948}, "sites": [["Ge", "3a", 0, 0, 0], ["Sb", "3a", 0, 0, 0.1452], ["Sb", "3a", 0, 0, 0.5739], ["Te", "3a", 0, 0, 0.2821], ["Te", "3a", 0, 0, 0.4379], ["Te", "3a", 0, 0, 0.7], ["Te", "3a", 0, 0, 0.8603]], "relaxed_in": "r²SCAN+rVV10", "starting_structure": "a calculated one from the Materials Project"}, "values": {"host_band_gap_eV": 0.4, "stable_charges": [2, -2], "further_charges_may_be_stable": true, "transition_levels": [{"charges": "+2/-2", "above_valence_band_eV": 0.3, "below_conduction_band_eV": 0.1}], "formation_energy_with_fermi_level_at_valence_band_top_eV": {"+4": 2.05, "+3": 1.76, "+2": 1.5, "-1": 2.71, "-2": 2.72}, "formation_energy_with_fermi_level_in_mid_gap_eV": 1.91, "growth_for_these_energies": {"favours_the_defect": "most", "chemical_potentials_from_elements_at_0_K_eV": {"Ge": 0.0}, "in_equilibrium_with": ["the phases into which the crystal would decompose, in its place", "elemental Ge"]}}, "ground_state": {"method": "r²SCAN+rVV10", "program": "our DFT code", "energy_above_hull_meV_per_atom": 15, "magnetic_order": "none"}, "notes_on_the_results": {"notes": ["Charges from +4 to −2 were calculated, in a supercell of 49 atoms whose images lie 11.2 Å apart. There, at one mean-value k-point, away from Γ, VASP relaxed 28 defect structures with PBEsol, and then, with r²SCAN+rVV10, the best at each charge that the defect held. A relaxation stops, often at its first step in the second functional, once it is predicted to gain under 4 meV more in the first or 8 meV in the second, and that gain is counted. One that runs out of steps may have up to 50 meV left. The size correction (after Kumagai and Oba) uses a static permittivity of 34 to 156 by axis, from our DFT code's perturbation theory with r²SCAN. That functional gives this crystal a direct gap of only 0.25 eV, so the permittivity is a rough one, from a coarse k-mesh that avoids the points of high symmetry.", "Aligned by the mean electrostatic potential, HSE06's valence-band top lies 0.05 eV below r²SCAN+rVV10's, and its conduction-band bottom 0.07 eV above r²SCAN+rVV10's, whose gap is 0.28 eV with the supercell's settings. Spin–orbit coupling is left out, and may narrow that gap by up to a few tenths of an eV. Unless it is said below, a deep level stays put while those edges move, so its depth changes by that edge's shift.", "The level (+2/−2) takes more than one electron at once (negative U), and there the charge +1 lies 0.09 eV higher by a hydrogen-like estimate, 0 lies 0.19 eV higher by a hydrogen-like estimate and −1 lies 0.30 eV higher.", "At a charge of +2, it has 6 Te at 2.88 to 2.99 Å, 1 Ge at 3.10 Å and 1 Sb at 3.50 Å. At a charge of −2, it has 1 Te at 2.48 Å and 3 Sb at 2.61 to 2.65 Å, and one Te atom has moved 1.2 Å away from it.", "At a charge of 0 it or the atoms near it can rearrange, but the best such structure that was found misses being stable by 0.23 eV where it comes nearest: it has 2 Te at 2.54 to 2.83 Å and 2 Sb at 2.70 to 2.73 Å, and one Te atom has moved 1.5 Å away from it.", "These energies put the crystal 15 meV per atom above its competing phases of other formulas, which is within the functional's error, so it is taken as level with them, which narrows the chemical potentials' range or fixes them.", "That near the conduction-band bottom, and at so high a charge, (+2/−2) may not lie in the gap at all, given the error of the correction for the cell's size.", "At a charge of +4 and +3, where it isn't stable, the last carriers may be the band's own, which only so small a cell holds near the defect. Only its likeliest places were calculated, so a lower one may have been missed. Only the nearest neighbours are listed, so longer bonds may be left out.", "The remaining notes are on the crystal's structure and ground state.", "Another structure of this formula, one from Alexandria in space group R-3m, lies 7 meV per atom below the crystal."]}, "run_times": {"this_property": ["Our DFT code, r²SCAN single point, 2 runs (7 atoms): 5 s (49 k-points) and 8 s (196 k-points) on 4 vCPUs (AMD EPYC 9R45).", "Our DFT code, r²SCAN single point with band energies, 4 runs (7 atoms): from 6 s (121 k-points, bands at 3 k-points) to 14 s (121 k-points, bands at 88 k-points) on 4 vCPUs, summing to 39 s.", "Our DFT code, HSE06 single point with band energies, 2 runs (7 atoms, 100 k-points, bands at 3 k-points): 74 to 80 s each on 16 vCPUs (AMD EPYC).", "Our DFT code, r²SCAN DFPT permittivity and Born charges with their ground state (7 atoms, 49 k-points): 4.8 min on 4 vCPUs (Intel Xeon 6975P-C).", "Our DFT code, r²SCAN DFPT Γ-point phonons with their ground state (7 atoms, 49 k-points): 14 min on 4 vCPUs (AMD EPYC 9R45).", "pydefect, finite-size charge corrections, 29 runs: 2 to 4 s each on 4 vCPUs, summing to 73 s.", "Its runs, timed or not, include those on the perfect crystal, and any on an element, but not those behind its hull of competing phases."]}}